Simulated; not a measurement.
{"formula": "CsAsF4", "space_group": "P2_1", "property": "electronic permittivity and Born charges", "method": {"name": "HSE06 perturbation theory, with the ions held, on the structure from r²SCAN", "program": "dft", "known_error": "In our tests of HSE06 on 19 crystals without moments, the electronic permittivity was typically 2% from the measured one, and at worst 35% too low."}, "notes": ["The indices and the reflectance, at normal incidence, hold well below the gap and above the vibrations, and the polarisability is by Clausius and Mossotti's relation. A single permittivity is a mean over directions, and the single index and the reflectance follow from the mean electronic permittivity. The principal indices are listed lowest first, and the birefringence is their spread.", "Tensors have x along a and y in the plane of a and b, and a Born tensor is that of the atom at its site's listed position, with a row for each direction of the field. An element's sites are numbered in the structure's order.", "The structure's stability wasn't tested in HSE06.", "The remaining notes are on the crystal's structure and ground state.", "The gap of a halide in r²SCAN is typically 25 to 35% too narrow, by our tests."], "values": {"electronic_permittivity": 2.12, "refractive_index": 1.45, "principal_refractive_indices": [1.427, 1.448, 1.487], "birefringence": 0.06, "reflectance_below_the_gap": 0.034, "electronic_polarisability_Å3_per_formula_unit": 8.11, "electronic_permittivity_tensor": [[2.16, 0, 0.08], [0, 2.1, 0], [0.08, 0, 2.09]], "born_charges_e": [{"site": "Cs", "mean": 1.32, "tensor": [[1.36, -0.01, 0.02], [-0.01, 1.27, -0.03], [0.02, 0, 1.32]]}, {"site": "As", "mean": 2.94, "tensor": [[3.55, -0.03, 0.76], [-0.06, 2.49, -0.05], [0.76, -0.09, 2.8]]}, {"site": "F1", "mean": -1.18, "tensor": [[-1.56, -0.1, -0.75], [-0.01, -0.7, -0.04], [-0.62, -0.11, -1.27]]}, {"site": "F2", "mean": -1.15, "tensor": [[-1.85, -0.2, -0.4], [-0.13, -0.67, 0.01], [-0.56, -0.06, -0.93]]}, {"site": "F3", "mean": -1.0, "tensor": [[-0.61, 0, 0], [0.13, -1.84, -0.23], [0, 0, -0.55]]}, {"site": "F4", "mean": -0.93, "tensor": [[-0.89, 0.11, 0.37], [0.23, -0.55, -0.28], [0.39, -0.08, -1.36]]}]}, "structure": {"cell": {"a": 6.611, "b": 4.809, "c": 8.495, "beta": 111.87}, "sites": [["Cs", "2a", 0.0985, 0, 0.282], ["As", "2a", 0.4565, 1.0081, 0.8086], ["F", "2a", 0.1544, -0.0049, 0.6623], ["F", "2a", 0.233, 0.4756, 0.0892], ["F", "2a", 0.4529, 0.6437, 0.7804], ["F", "2a", 0.4963, 0.586, 0.3769]], "relaxed_in": "r²SCAN", "starting_structure": "a measured one from the Crystallography Open Database"}, "ground_state": {"method": "r²SCAN", "program": "dft", "energy_above_hull_meV_per_atom": 0, "magnetic_order": "none"}, "run_times": {"this_property": ["HSE06 single point (12 atoms, 12 k-points): 15 s on 16 vCPUs (AMD EPYC).", "HSE06 DFPT permittivity and Born charges with their ground state (12 atoms, 12 k-points, further k-points of its own for the field's response): 34 s on 16 vCPUs (AMD EPYC).", "Together these used 13 vCPU-minutes."]}}